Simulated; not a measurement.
{"formula": "BaTaNiS3", "space_group": "P2_1/m", "property": "electric field gradients and quadrupole couplings", "method": {"name": "r²SCAN", "program": "our DFT code", "known_error": "In our tests on 74 crystals, 83 quadrupole couplings of various elements lay typically 10% from the measured ones, and within 25% four times in five, though small ones can be far off."}, "notes": ["The gradients are for atoms at rest. Vzz is the tensor's principal value of largest size. A coupling is the size of eQVzz/h, for the isotope's tabulated quadrupole moment Q (Stone, IAEA, INDC(NDS)-0833, 2021). A site's number counts its element's sites in the structure's order.", "Spin–orbit coupling is left out, which can move the gradients at and beside Ta. In our tests it moved some heavy elements' by next to nothing, and Bi's in Bi₂Se₃ by over half."], "caution": "Some of these results are doubtful; see the notes after them.", "values": {"sites": {"Ba1": {"Vzz_1e21_V_per_m2": 7.14, "asymmetry": 0.86, "isotope": "137Ba", "quadrupole_coupling_size_MHz": 40.7, "highest_NQR_line_MHz": 22.7}, "Ba2": {"Vzz_1e21_V_per_m2": 9.41, "asymmetry": 0.7, "isotope": "137Ba", "quadrupole_coupling_size_MHz": 53.7, "highest_NQR_line_MHz": 29.0}, "Ni1": {"Vzz_1e21_V_per_m2": -6.58, "asymmetry": 0.89, "isotope": "61Ni", "quadrupole_coupling_size_MHz": 25.8, "highest_NQR_line_MHz": 14.5}, "Ni2": {"Vzz_1e21_V_per_m2": -2.18, "asymmetry": 0.6, "isotope": "61Ni", "quadrupole_coupling_size_MHz": 8.55, "highest_NQR_line_MHz": 4.53}, "Ta": {"Vzz_1e21_V_per_m2": 11.6, "asymmetry": 0.78, "isotope": "181Ta", "quadrupole_coupling_size_MHz": 891, "highest_NQR_line_MHz": 178}, "S1": {"Vzz_1e21_V_per_m2": -2.34, "asymmetry": 0.36, "Vzz_axis": "at 80° to its shortest bond (to Ni)", "isotope": "33S", "quadrupole_coupling_size_MHz": 3.92, "highest_NQR_line_MHz": 2.0}, "S2": {"Vzz_1e21_V_per_m2": -1.97, "asymmetry": 0.14, "Vzz_axis": "at 32° to its shortest bond (to Ni)", "isotope": "33S", "quadrupole_coupling_size_MHz": 3.3, "highest_NQR_line_MHz": 1.66}, "S3": {"Vzz_1e21_V_per_m2": 3.42, "asymmetry": 0.8, "Vzz_axis": "towards a neighbouring Ni", "isotope": "33S", "quadrupole_coupling_size_MHz": 5.74, "highest_NQR_line_MHz": 3.16}, "S4": {"Vzz_1e21_V_per_m2": -2.72, "asymmetry": 0.45, "Vzz_axis": "at 90° to its shortest bond (to Ni)", "isotope": "33S", "quadrupole_coupling_size_MHz": 4.56, "highest_NQR_line_MHz": 2.35}}}, "structure": {"cell": {"a": 7.035, "b": 9.411, "c": 7.34, "beta": 104.98}, "sites": [["Ba", "2e", 0.0017, 0.25, 0.1393], ["Ba", "2e", 0.9844, 0.25, 0.616], ["Ni", "2e", 0.4262, 0.25, 0.9793], ["Ni", "2e", 0.4356, 0.25, 0.5188], ["Ta", "4f", 0.4998, 0.0038, 0.7822], ["S", "2e", 0.6121, 0.25, 0.2812], ["S", "2e", 0.6346, 0.25, 0.7976], ["S", "4f", 0.2352, 0.058, 0.9334], ["S", "4f", 0.2688, 0.0483, 0.4449]], "relaxed_in": "r²SCAN", "starting_structure": "a calculated one from the Alexandria database"}, "ground_state": {"method": "r²SCAN", "program": "our DFT code", "energy_above_hull_meV_per_atom": 104, "magnetic_order": "none"}, "notes_on_the_results": {"notes": ["By Löwdin's projections, S1's p orbital along the axis of Vzz holds 1.61 electrons, and the two across it 1.55 each on average; S3's p orbital along the axis of Vzz holds 1.52 electrons, and the two across it 1.54 each on average; S4's p orbital along the axis of Vzz holds 1.60 electrons, and the two across it 1.57 each on average. These counts move charge from anions to cations, so they compare only between sites with like neighbours, and to about 0.03 electron. In our tests an imbalance of under 0.2 electron followed the gradient poorly.", "The gradient at Ni1 and Ni2 is less sure than the known error says. In our repeats of gradients over 0.3 × 10²¹ V/m² that passed our other checks, our DFT code's and VASP's sizes differed by over a quarter at 17 of 48 sites of Ni and 12 of 44 of Ir, against 4% of all others.", "Where the asymmetry is near 1, Vzz's sign and axis say little.", "The remaining notes are on the crystal's structure and ground state.", "The crystal's relaxation began in space group Cmcm with 12 atoms in the primitive cell, and didn't keep that symmetry.", "In r²SCAN, a gap as narrow as this crystal's is often half the real one, or less."]}, "run_times": {"this_property": ["Our DFT code, r²SCAN single point with electric field gradients (24 atoms, 90 k-points): 2.6 min on 4 vCPUs (Intel Xeon).", "Our DFT code, r²SCAN single point (24 atoms, 90 k-points): 1.8 min on 4 vCPUs (Intel Xeon).", "Together these used 18 vCPU-minutes."]}}